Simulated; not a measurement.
{"fragment": "SiH3SiH2SiH2", "formula": "Si3H7", "covered_by": "Co*, 6 in the cell, or 5.4 a nm²", "face": "CoSi₂(111)", "about": "Part of a network of reactions for the thermal atomic layer deposition of CoSi2 on itself. The slab was cut from the crystal at rev-vdW-DF2's lattice (a = 5.349 Å), and is 10.7 Å thick, with its lowest 50% of atoms held and Si outermost. In rev-vdW-DF2 it had the lowest surface energy of 18 endings of 9 low-index faces that aren't polar, each in its smallest cell, at chemical potentials midway between those of the film's equilibria with its two neighbouring solids. In rev-vdW-DF2's tests of this slab with Cl, CO and an adatom, a finer k-mesh than the energies' moved an energy of adsorption by up to 0.02 eV (1.6%), a wider cell (where the site was the same) by 0.01 eV (1.2%), and more held layers by 0.09 eV (7.5%), where the percentages are of those energies' mean size.", "method": "Plane-wave PAW DFT in our DFT code. rev-vdW-DF2 made the structures and vibrations, from starts that learned potentials proposed, and r²SCAN+rVV10, optB88-vdW and RPBE are single points on those structures. optB88-vdW is close kin to rev-vdW-DF2, so their agreement shows little. RPBE has no dispersion, so it binds large fragments too weakly, to the slab and to each other. A star marks what is adsorbed. Energies are electronic, with no zero-point energy unless they say so. PET-MAD ran with D3 dispersion. The slab is Co36Si72, with its lowest 54 atoms held, in a cell of 1.12 nm² by 27.5 Å, with a dipole correction. Its k-mesh is 2×2 shifted for structures and 3×3 shifted for energies, which are extrapolated from a Gaussian smearing of 0.2 eV. Each energy had a search for lower electronic states. rev-vdW-DF2's also tested for a magnet, and the other methods have spin only where it found one. But r²SCAN+rVV10, which favours magnets, was tried with spin on this layer in any case. In a bond or a structure the slab's atoms are marked (s) and the layer's (l), and z is from the slab's highest atom under the layer alone. Atoms count as bonded within 1.22 times the sum of their covalent radii plus 0.1 Å, and hollows of different stacking aren't told apart. Wavenumbers are with the slab held still, so by the reduced mass the stretch of a bond to one of its atoms is too low, by up to about half where that atom is much the lighter. The layer is held still too, so the stretch of a heavy atom's bond to one of its light atoms can be several times too low. The layer serves as the surface. Its atoms stay near their places in the lowest arrangement found in which all touch the slab, and none of the slab's moves by over about 1.8 Å. Each energy is taken against that layer alone. Whatever the equation names is added to the whole layer. Whether such a layer would form, or last at a process's temperature, isn't tested here.", "the_layer_alone_in_rev-vdW-DF2": {"copies_by_their_bonds": {"Co to 3 Co and 4 Si": 6}}, "known_errors": ["Against 9 binding energies of H, O and small molecules on Ru, Rh and Ir, derived from measurements, the mean absolute error was 0.33 eV (29% of the mean size) in rev-vdW-DF2, 0.49 (43%) in r²SCAN+rVV10, 0.33 (29%) in optB88-vdW and 0.29 (25%) in RPBE. In rev-vdW-DF2, all of them were too strong. RPBE's error is mostly that of NH₃ and two alkanes, which it binds too weakly or not at all. In rev-vdW-DF2, 7 differences between them of over 0.2 eV (0.61 on average) were 25% off, and 100% had the right sign. So rev-vdW-DF2 missed our pass mark (0.2 eV and 25%, with differences under 50% off and 85% right in sign). Trends between faces are barely tested. No measured case had a halogen, a precursor or a large ligand, or was on Mo or a compound.", "That check is of clean faces. Among spectators only two values were checked, water's binding among O on Ru and CO's barrier to burning among O on Rh (with 0.44 of a layer, against the measured 0.5), and the mean absolute error was 0.18 eV (20% of the mean size) in rev-vdW-DF2, 0.33 (37%) in r²SCAN+rVV10, 0.18 (21%) in optB88-vdW and 0.27 (30%) in RPBE. These are too few for a pass.", "A lower arrangement may exist. A fragment that is no step's reactant has seldom had such a start.", "Of 161 random states and tops on covered faces, a search twice as long from another seed found one lower by over 0.1 eV for 29 (18%), by 1.12 eV at most, and only a higher one for 25. It found one for 1 of the 2 that had none.", "In 14 random cases with no spin in the narrower cells, VASP's r²SCAN+rVV10 gave the saddles' heights over their two ends within 0.008 eV of this program's on average (1.0% of their mean size), and 0.04 eV at worst."], "search": "The learned potential PET-MAD relaxed 112 starts, and then 64 changes to the lowest. Another learned potential relaxed the lowest again, with more starts. DFT relaxed 3 of the proposed structures.", "reaction": "3 SiH4(g) → SiH3SiH2SiH2* + 2.5 H2(g)", "its_energy_eV": {"covered": {"rev-vdW-DF2": -3.9, "r²SCAN+rVV10": -3.97, "optB88-vdW": -3.55, "RPBE": -2.59, "range": "1.38 eV, 39% of their mean size (0.42 eV without RPBE)", "signs": "agree"}}, "in_rev-vdW-DF2": {"bonded": "Si to 4 Co and 3 Si; H to 1 Co (×3); Si to 1 Co and 1 Si (×2)", "bonds_to_the_slab_Å": {"Si1–Co(l)": [2.21, 2.32, 2.34], "Si1–Co(s)": [2.4], "Si1–Si(s)": [2.73, 2.74, 2.79], "H2–Co(l)": [1.69], "H3–Co(l)": [1.68], "Si4–Co(l)": [2.29], "Si4–Si(s)": [2.88], "Si7–Co(l)": [2.32], "Si7–Si(s)": [2.86], "H10–Co(l)": [1.52]}, "own_bonds_Å": {"Si1–H2": 1.64, "Si1–H3": 1.65, "Si1–Si4": 2.86, "Si4–H5": 1.51, "Si4–H6": 1.5, "Si4–Si7": 2.42, "Si7–H8": 1.5, "Si7–H9": 1.5, "Si7–H10": 1.83}, "bader_charge_e": 0.29, "bader_charges_e": {"Si1": 1.26, "Si4": 1.37, "Si7": 1.56}, "work_function_eV": {"the_layer_alone": 4.79, "with_it": 5.1}, "wavenumbers_cm-1": "42 59 128 229 236 255 276 303 325 339 362 422 531 554 587 594 642 692 822 884 898 986 1094 1445 1473 1832 2032 2083 2093 2101", "structure_Å": "Si1 0.00 0.00 1.26; H2 -0.05 -1.50 1.92; H3 -1.35 0.69 1.92; Si4 2.35 0.98 2.56; H5 1.93 -0.19 3.43; H6 1.93 2.19 3.33; Si7 4.76 0.72 2.58; H8 5.28 1.63 3.66; H9 4.97 -0.68 3.07; H10 6.38 0.96 1.76; Co(s) -0.05 -0.05 -1.13; Si(s) -1.99 -1.15 -0.31; Si(s) -0.04 2.23 -0.33; Si(s) 1.92 -1.16 -0.31; Co(l) -0.05 -2.16 0.37; Co(l) -1.88 1.03 0.36; Co(l) 1.74 1.01 0.36; Si(s) 3.72 2.06 0.28; Co(l) 5.63 0.93 0.44"}, "notes": ["So that value says nothing of the layer's effect, and isn't given."], "doubts": ["Some of these results are doubtful; see the notes after them."], "notes_on_the_results": {"doubts": ["SiH3SiH2SiH2* has a moment in r²SCAN+rVV10 that differs from rev-vdW-DF2's by over 2 μB, so that energy may include the slab's own magnetism.", "The layer alone has a moment in r²SCAN+rVV10 that differs from rev-vdW-DF2's by over 2 μB, so that energy may include the slab's own magnetism."]}, "run_times": ["a search for a fragment's layers with the learned potential PET-MAD (134 atoms): 1,951 s on 16 vCPUs (AMD EPYC).", "anneals by molecular dynamics, and relaxations with a learned potential, and not DFT (114 atoms): 98 s on one shared H100.", "relaxations with a learned potential, and not DFT, 2 runs (114 to 124 atoms): 1 to 26 s each on one shared H100.", "rev-vdW-DF2 relaxation of a slab in our DFT code, 8 runs (114 to 124 atoms): 109 to 610 s each on 16 vCPUs (AMD EPYC, Intel Xeon).", "rev-vdW-DF2 single point on a slab in our DFT code, with a search for lower electronic states, 3 runs (114 to 124 atoms): 68 to 546 s each on 16 vCPUs (AMD EPYC, Intel Xeon).", "a search for a fragment's poses with the learned potential PET-MAD (124 atoms): 1,450 s on 16 vCPUs (Intel Xeon).", "r²SCAN+rVV10 single point on a slab in our DFT code, with a search for lower electronic states, 2 runs (114 to 124 atoms): 173 to 215 s each on 16 vCPUs (AMD EPYC).", "optB88-vdW single point on a slab in our DFT code, with a search for lower electronic states, 2 runs (114 to 124 atoms): 67 to 80 s each on 16 vCPUs (AMD EPYC, Intel Xeon).", "RPBE single point on a slab in our DFT code, with a search for lower electronic states, 2 runs (114 to 124 atoms): 44 to 55 s each on 16 vCPUs (AMD EPYC).", "r²SCAN+rVV10 single point on a slab in our DFT code, with a search for lower electronic states, 2 runs (114 to 124 atoms): 503 to 839 s each on 32 vCPUs (AMD EPYC, Intel Xeon).", "rev-vdW-DF2 force constants of an adsorbate by finite differences in our DFT code, 2 runs (124 atoms): 578 s each on 16 vCPUs (Intel Xeon)."]}